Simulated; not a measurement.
{"material": "amorphous Ta₂O₅ on GaAs", "family": "amorphous insulators on silicon, germanium and other cubic channels", "design": {"channel": "GaAs", "host": "Ta", "guest": null, "share": 0.3, "nitrogen": 0}, "what": "one periodic stack of amorphous Ta₂O₅ and GaAs(001), with two interfaces", "formula": "Ga48Ta36As40O102", "method": "A stack is periodic, with two abrupt interfaces on GaAs(001), and has no native oxide, interlayer, hydrogen or fixed charge. Both of the channel's faces end in Ga. The insulator has just enough extra anions to take the electrons of the faces' cut bonds. The insulator was melted and quenched between the faces by the learned potential PET-MAD, with every mass set to 25 u, under restraints that keep the channel whole, its back bonds free of anions, the anions apart and the film unpolarised. Then r²SCAN relaxed it for up to about eight steps at one k-point, with the channel's inner planes held, and lined up the two sides by the potentials at their atoms. The insulator's edges are medians over 6 cells of the glass alone, which PET-MAD quenched and r²SCAN relaxed. They are from PBE0 with 1/ε∞ of exact exchange, in one snapshot of PET-MAD's zero-point and 300 K vibrations. The channel's edges are HSE06's at r²SCAN's lattice, with the valence edge raised as spin–orbit coupling raises r²SCAN's. The code is our DFT code, but for the channel's lattice and spin–orbit shift and the glass's ε∞, which are VASP's.", "check_against_measurements": {"summary": "This method failed its check, against internal photoemission from one group on 12 channels and photoemission from seven groups on silicon. Between channels, a change in the insulator's conduction edge over the channel's valence edge was 0.68 eV off (root mean square), where 0.5 was allowed and predicting no change gives 0.70. A change of insulator was 0.69 eV off for electrons, against 0.64, and 0.87 for holes, against 0.92. Without silica, both were about twice as far off as predicting no change. Against internal photoemission, the conduction edges of insulators other than silica lay 0.5 eV too low on silicon, on average, and 0.5 eV too high on germanium. Barriers for holes were 0.7 eV too high on average, and Al₂O₃'s and HfO₂'s on silicon 0.9 to 2.3 eV too high. Nine of the alloy channels weren't compared, SiGe among them. The channel's gap, which the barrier for electrons subtracts, is unchecked, as are the density, the permittivity and the bonds.", "properties": {}}, "caveats": ["The potential feels no long-range field, and it sets where the ions near the interface end up, and so the interface's dipole. Melting eight pairs again in r²SCAN moved their mean barriers by up to 0.7 eV, and the standard errors leave that out.", "A stack has a gap if r²SCAN gives it over 0.3 eV at its one k-point. The others are averaged in, and the mean is unsound if they are the majority.", "By our own rule, a cell is partly crystallised if its cations' strongest Bragg peak is over half a perfect crystal's. Glassy ones have 0.15 to 0.4 of it, and some lie between.", "The hybrid's gaps of these glasses can miss those of real films by about 2 eV either way. Silica's is 9.9 eV against a measured 8.9 (Afanas'ev and Stesmans, 2000)."], "this_stack": {"electron_barrier_ev": 0.912, "hole_barrier_ev": 3.536, "r2scan_gap_at_one_k_point_ev": 1.331}, "mean_of_all_stacks": {"electron_barrier_ev": 1.08, "hole_barrier_ev": 3.368, "percent_with_a_gap": 90.0}, "partly_crystallised": false, "strongest_bragg_peak_of_the_cations": 0.208, "mean_atom_of_the_channel_faces": {"bonds_to_insulator_anions": 1.938, "bonds_to_insulator_cations": 0.0, "bonds_along_the_face": 0.0, "share_with_under_four_bonds": 0.125}, "largest_force_left_ev_angstrom": 0.338, "quench_ps": 13.8, "structure_from_learned_potential": {"lattice_angstrom": [[11.336, 0.0, 0.0], [0.0, 11.336, 0.0], [0.0, 0.0, 34.16]], "sites_fractional": [["Ga", 0.9684, 0.9821, 0.4141], ["Ga", 0.275, 0.2784, 0.4197], ["Ga", 0.0359, 0.5544, 0.4046], ["Ga", 0.248, 0.7595, 0.4161], ["Ga", 0.4537, 0.9484, 0.4074], ["Ga", 0.7487, 0.2571, 0.4217], ["Ga", 0.467, 0.4704, 0.4029], ["Ga", 0.7705, 0.7823, 0.4257], ["As", 0.1319, 0.3796, 0.3757], ["As", 0.3725, 0.1279, 0.3772], ["As", 0.1263, 0.8854, 0.3741], ["As", 0.3692, 0.6319, 0.3722], ["As", 0.632, 0.373, 0.3737], ["As", 0.8722, 0.136, 0.3746], ["As", 0.6286, 0.8673, 0.376], ["As", 0.8731, 0.6427, 0.37], ["Ga", 0.0022, 0.2535, 0.333], ["Ga", 0.2508, 0.0041, 0.3326], ["Ga", 0.0046, 0.7575, 0.3313], ["Ga", 0.2499, 0.4999, 0.3309], ["Ga", 0.5022, 0.2468, 0.333], ["Ga", 0.7493, 0.0039, 0.3334], ["Ga", 0.5039, 0.7497, 0.3317], ["Ga", 0.7593, 0.5042, 0.332], ["As", 0.125, 0.125, 0.2904], ["As", 0.375, 0.375, 0.2904], ["As", 0.125, 0.625, 0.2904], ["As", 0.375, 0.875, 0.2904], ["As", 0.625, 0.125, 0.2904], ["As", 0.875, 0.375, 0.2904], ["As", 0.625, 0.625, 0.2904], ["As", 0.875, 0.875, 0.2904], ["Ga", 0.0, 0.0, 0.2489], ["Ga", 0.25, 0.25, 0.2489], ["Ga", 0.0, 0.5, 0.2489], ["Ga", 0.25, 0.75, 0.2489], ["Ga", 0.5, 0.0, 0.2489], ["Ga", 0.75, 0.25, 0.2489], ["Ga", 0.5, 0.5, 0.2489], ["Ga", 0.75, 0.75, 0.2489], ["As", 0.125, 0.375, 0.2074], ["As", 0.375, 0.125, 0.2074], ["As", 0.125, 0.875, 0.2074], ["As", 0.375, 0.625, 0.2074], ["As", 0.625, 0.375, 0.2074], ["As", 0.875, 0.125, 0.2074], ["As", 0.625, 0.875, 0.2074], ["As", 0.875, 0.625, 0.2074], ["Ga", 0.0, 0.25, 0.1659], ["Ga", 0.25, 0.0, 0.1659], ["Ga", 0.0, 0.75, 0.1659], ["Ga", 0.25, 0.5, 0.1659], ["Ga", 0.5, 0.25, 0.1659], ["Ga", 0.75, 0.0, 0.1659], ["Ga", 0.5, 0.75, 0.1659], ["Ga", 0.75, 0.5, 0.1659], ["As", 0.125, 0.125, 0.1244], ["As", 0.375, 0.375, 0.1244], ["As", 0.125, 0.625, 0.1244], ["As", 0.375, 0.875, 0.1244], ["As", 0.625, 0.125, 0.1244], ["As", 0.875, 0.375, 0.1244], ["As", 0.625, 0.625, 0.1244], ["As", 0.875, 0.875, 0.1244], ["Ga", 0.0044, 0.995, 0.0805], ["Ga", 0.2478, 0.2471, 0.0822], ["Ga", 0.0053, 0.4975, 0.0846], ["Ga", 0.2475, 0.7561, 0.0817], ["Ga", 0.4964, 0.0059, 0.0811], ["Ga", 0.7467, 0.2501, 0.0832], ["Ga", 0.4998, 0.5016, 0.0845], ["Ga", 0.748, 0.755, 0.0836], ["As", 0.1267, 0.3772, 0.041], ["As", 0.3642, 0.1235, 0.0377], ["As", 0.1208, 0.8651, 0.0362], ["As", 0.3803, 0.6305, 0.0435], ["As", 0.612, 0.3699, 0.0436], ["As", 0.8708, 0.124, 0.0426], ["As", 0.6306, 0.8884, 0.04], ["As", 0.8767, 0.6219, 0.048], ["Ga", 0.978, 0.2659, 0.0048], ["Ga", 0.2447, 0.9908, 0.9941], ["Ga", 0.9514, 0.7586, 0.9992], ["Ga", 0.2606, 0.5028, 0.0029], ["Ga", 0.4523, 0.2899, 0.0015], ["Ga", 0.7751, 0.9901, 0.9956], ["Ga", 0.5351, 0.7271, 0.0067], ["Ga", 0.7516, 0.491, 0.0099], ["O", 0.5307, 0.2186, 0.961], ["Ta", 0.7692, 0.621, 0.6538], ["O", 0.3362, 0.0367, 0.6112], ["O", 0.035, 0.7525, 0.5156], ["O", 0.3367, 0.4031, 0.5407], ["O", 0.6901, 0.0501, 0.5331], ["Ta", 0.595, 0.0982, 0.7235], ["Ta", 0.3433, 0.9132, 0.7366], ["O", 0.7164, 0.2184, 0.7102], ["O", 0.1602, 0.0885, 0.9592], ["O", 0.4436, 0.22, 0.8067], ["O", 0.0323, 0.9065, 0.8249], ["O", 0.1021, 0.1288, 0.6212], ["O", 0.8864, 0.9626, 0.5305], ["Ta", 0.8966, 0.5431, 0.7829], ["O", 0.6987, 0.636, 0.8899], ["Ta", 0.744, 0.9527, 0.5736], ["O", 0.7651, 0.5889, 0.8174], ["O", 0.6703, 0.6358, 0.9964], ["O", 0.5352, 0.7928, 0.8693], ["O", 0.3585, 0.3994, 0.9798], ["Ta", 0.44, 0.8457, 0.9225], ["Ta", 0.2044, 0.0995, 0.5772], ["O", 0.0039, 0.5556, 0.8304], ["O", 0.6422, 0.1257, 0.781], ["O", 0.5477, 0.7476, 0.9517], ["O", 0.1638, 0.0366, 0.8789], ["O", 0.5191, 0.669, 0.8128], ["O", 0.5906, 0.6369, 0.6508], ["O", 0.7535, 0.6391, 0.4515], ["O", 0.5323, 0.0671, 0.6724], ["O", 0.4091, 0.7864, 0.7663], ["O", 0.7758, 0.7562, 0.6838], ["O", 0.3516, 0.6824, 0.9163], ["Ta", 0.0733, 0.1309, 0.9157], ["O", 0.7453, 0.8379, 0.9329], ["Ta", 0.1028, 0.6526, 0.6262], ["O", 0.7877, 0.3729, 0.4583], ["O", 0.9808, 0.2786, 0.7265], ["O", 0.9071, 0.9063, 0.9871], ["Ta", 0.6414, 0.6455, 0.5566], ["O", 0.3403, 0.8821, 0.8761], ["Ta", 0.0845, 0.5924, 0.495], ["O", 0.6958, 0.1413, 0.4544], ["O", 0.4761, 0.6252, 0.5537], ["O", 0.5025, 0.4554, 0.769], ["O", 0.232, 0.6749, 0.6576], ["O", 0.4863, 0.2498, 0.7258], ["Ta", 0.4606, 0.9588, 0.6355], ["O", 0.0175, 0.3113, 0.8138], ["O", 0.0583, 0.5109, 0.7616], ["O", 0.9203, 0.8321, 0.4218], ["O", 0.1815, 0.9352, 0.7296], ["O", 0.5207, 0.1908, 0.8748], ["Ta", 0.4238, 0.6561, 0.6505], ["O", 0.7695, 0.4785, 0.6824], ["O", 0.7195, 0.8898, 0.465], ["Ta", 0.8289, 0.3348, 0.706], ["Ta", 0.0583, 0.9059, 0.7692], ["Ta", 0.1729, 0.8911, 0.8545], ["O", 0.3612, 0.8569, 0.437], ["O", 0.6898, 0.0506, 0.8669], ["Ta", 0.6802, 0.7149, 0.8397], ["O", 0.1352, 0.4341, 0.504], ["O", 0.8281, 0.0695, 0.6044], ["Ta", 0.941, 0.136, 0.6389], ["Ta", 0.6004, 0.1431, 0.9209], ["O", 0.2622, 0.7098, 0.8345], ["Ta", 0.4086, 0.8033, 0.8279], ["Ta", 0.4089, 0.3166, 0.7658], ["O", 0.6261, 0.6807, 0.7388], ["O", 0.1072, 0.223, 0.55], ["O", 0.8701, 0.8377, 0.5886], ["O", 0.3842, 0.5378, 0.6158], ["Ta", 0.0011, 0.861, 0.5537], ["O", 0.132, 0.9736, 0.5529], ["Ta", 0.1711, 0.5947, 0.794], ["O", 0.8246, 0.4157, 0.7566], ["Ta", 0.7566, 0.8059, 0.7405], ["Ta", 0.5613, 0.1015, 0.8276], ["Ta", 0.0811, 0.2498, 0.7683], ["O", 0.8667, 0.3795, 0.9907], ["Ta", 0.0753, 0.4152, 0.8587], ["O", 0.6747, 0.8007, 0.5482], ["O", 0.7308, 0.2602, 0.9116], ["O", 0.2201, 0.225, 0.4675], ["O", 0.1472, 0.6475, 0.4417], ["O", 0.9092, 0.8925, 0.7487], ["O", 0.737, 0.4875, 0.9475], ["O", 0.2071, 0.4545, 0.8267], ["O", 0.9291, 0.0535, 0.4612], ["O", 0.1504, 0.512, 0.8984], ["O", 0.1673, 0.5478, 0.59], ["O", 0.1058, 0.7458, 0.7742], ["O", 0.8903, 0.672, 0.9558], ["Ta", 0.7792, 0.0278, 0.4834], ["O", 0.3182, 0.1729, 0.5451], ["O", 0.7961, 0.8318, 0.86], ["O", 0.4189, 0.616, 0.7043], ["O", 0.0928, 0.7897, 0.5982], ["O", 0.673, 0.951, 0.7254], ["O", 0.1212, 0.7869, 0.8978], ["O", 0.2382, 0.6318, 0.5216], ["O", 0.9254, 0.4194, 0.8912], ["O", 0.9663, 0.236, 0.9484], ["O", 0.3079, 0.5759, 0.7676], ["O", 0.4294, 0.798, 0.6203], ["O", 0.4884, 0.9613, 0.8203], ["O", 0.395, 0.885, 0.6864], ["O", 0.1123, 0.2679, 0.8871], ["Ta", 0.2195, 0.2914, 0.5166], ["O", 0.4378, 0.0411, 0.7455], ["O", 0.5209, 0.9908, 0.9232], ["Ta", 0.839, 0.3619, 0.9324], ["O", 0.3839, 0.3859, 0.4367], ["O", 0.9752, 0.5242, 0.4534], ["O", 0.9423, 0.0291, 0.9014], ["O", 0.8665, 0.6693, 0.7518], ["O", 0.3346, 0.8916, 0.9619], ["O", 0.9458, 0.6174, 0.6447], ["Ta", 0.7294, 0.6712, 0.9426], ["Ta", 0.1955, 0.653, 0.9207], ["Ta", 0.3219, 0.5507, 0.5608], ["O", 0.7422, 0.6053, 0.5978], ["O", 0.6015, 0.9581, 0.6057], ["O", 0.1748, 0.6156, 0.9733], ["O", 0.6924, 0.5402, 0.5195], ["O", 0.9342, 0.5544, 0.5208], ["O", 0.2647, 0.9169, 0.8062], ["Ta", 0.7951, 0.9526, 0.8969], ["O", 0.2413, 0.2955, 0.7582], ["O", 0.893, 0.2894, 0.6557], ["O", 0.9365, 0.0506, 0.6808], ["Ta", 0.8193, 0.5191, 0.48], ["Ta", 0.4832, 0.6187, 0.7554], ["O", 0.7357, 0.0547, 0.946], ["O", 0.7064, 0.8145, 0.793], ["O", 0.0746, 0.0905, 0.7749]]}, "structure_after_r2scan": {"lattice_angstrom": [[11.336, 0.0, 0.0], [0.0, 11.336, 0.0], [0.0, 0.0, 34.16]], "sites_fractional": [["Ga", 0.9713, 0.9842, 0.4121], ["Ga", 0.2764, 0.274, 0.4166], ["Ga", 0.0359, 0.5524, 0.4032], ["Ga", 0.2491, 0.7562, 0.4141], ["Ga", 0.456, 0.9484, 0.4073], ["Ga", 0.7471, 0.259, 0.4208], ["Ga", 0.4674, 0.4702, 0.4033], ["Ga", 0.7738, 0.7789, 0.4238], ["As", 0.13, 0.3778, 0.3752], ["As", 0.3758, 0.1253, 0.3756], ["As", 0.127, 0.8846, 0.3735], ["As", 0.3711, 0.6295, 0.3714], ["As", 0.6314, 0.3751, 0.3734], ["As", 0.8714, 0.1376, 0.3736], ["As", 0.6284, 0.8675, 0.3757], ["As", 0.873, 0.6409, 0.3694], ["Ga", 0.0016, 0.2532, 0.3323], ["Ga", 0.2516, 0.0034, 0.3319], ["Ga", 0.0047, 0.7577, 0.331], ["Ga", 0.2491, 0.4983, 0.3307], ["Ga", 0.5025, 0.2476, 0.3324], ["Ga", 0.7485, 0.0037, 0.3334], ["Ga", 0.504, 0.7507, 0.3314], ["Ga", 0.7577, 0.5038, 0.3315], ["As", 0.125, 0.125, 0.2904], ["As", 0.375, 0.375, 0.2904], ["As", 0.125, 0.625, 0.2904], ["As", 0.375, 0.875, 0.2904], ["As", 0.625, 0.125, 0.2904], ["As", 0.875, 0.375, 0.2904], ["As", 0.625, 0.625, 0.2904], ["As", 0.875, 0.875, 0.2904], ["Ga", 0.0, 0.0, 0.2489], ["Ga", 0.25, 0.25, 0.2489], ["Ga", 0.0, 0.5, 0.2489], ["Ga", 0.25, 0.75, 0.2489], ["Ga", 0.5, 0.0, 0.2489], ["Ga", 0.75, 0.25, 0.2489], ["Ga", 0.5, 0.5, 0.2489], ["Ga", 0.75, 0.75, 0.2489], ["As", 0.125, 0.375, 0.2074], ["As", 0.375, 0.125, 0.2074], ["As", 0.125, 0.875, 0.2074], ["As", 0.375, 0.625, 0.2074], ["As", 0.625, 0.375, 0.2074], ["As", 0.875, 0.125, 0.2074], ["As", 0.625, 0.875, 0.2074], ["As", 0.875, 0.625, 0.2074], ["Ga", 0.0, 0.25, 0.1659], ["Ga", 0.25, 0.0, 0.1659], ["Ga", 0.0, 0.75, 0.1659], ["Ga", 0.25, 0.5, 0.1659], ["Ga", 0.5, 0.25, 0.1659], ["Ga", 0.75, 0.0, 0.1659], ["Ga", 0.5, 0.75, 0.1659], ["Ga", 0.75, 0.5, 0.1659], ["As", 0.125, 0.125, 0.1244], ["As", 0.375, 0.375, 0.1244], ["As", 0.125, 0.625, 0.1244], ["As", 0.375, 0.875, 0.1244], ["As", 0.625, 0.125, 0.1244], ["As", 0.875, 0.375, 0.1244], ["As", 0.625, 0.625, 0.1244], ["As", 0.875, 0.875, 0.1244], ["Ga", 0.0028, 0.9963, 0.0807], ["Ga", 0.2467, 0.2454, 0.0824], ["Ga", 0.006, 0.4964, 0.0854], ["Ga", 0.2474, 0.7548, 0.0821], ["Ga", 0.4969, 0.0036, 0.0813], ["Ga", 0.7463, 0.2482, 0.0839], ["Ga", 0.4992, 0.5005, 0.0848], ["Ga", 0.7469, 0.7553, 0.0844], ["As", 0.119, 0.3717, 0.0411], ["As", 0.363, 0.1193, 0.0383], ["As", 0.1167, 0.8609, 0.0369], ["As", 0.3775, 0.6267, 0.0433], ["As", 0.6088, 0.3644, 0.0442], ["As", 0.8649, 0.1215, 0.0415], ["As", 0.6281, 0.881, 0.0391], ["As", 0.8796, 0.6254, 0.0491], ["Ga", 0.9629, 0.2708, 0.0045], ["Ga", 0.244, 0.9825, 0.996], ["Ga", 0.949, 0.7573, 0.9981], ["Ga", 0.2565, 0.4944, 0.005], ["Ga", 0.4477, 0.2859, 0.002], ["Ga", 0.7694, 0.984, 0.9947], ["Ga", 0.5353, 0.7158, 0.0063], ["Ga", 0.7532, 0.4903, 0.0162], ["O", 0.5168, 0.2064, 0.9612], ["Ta", 0.7736, 0.6061, 0.6559], ["O", 0.3519, 0.0191, 0.603], ["O", 0.0409, 0.7484, 0.5075], ["O", 0.3375, 0.3939, 0.5415], ["O", 0.711, 0.0595, 0.5308], ["Ta", 0.5881, 0.0793, 0.7228], ["Ta", 0.3583, 0.848, 0.7244], ["O", 0.7105, 0.2027, 0.7104], ["O", 0.1515, 0.0761, 0.9615], ["O", 0.448, 0.2366, 0.8055], ["O", 0.0196, 0.8782, 0.8267], ["O", 0.126, 0.131, 0.6184], ["O", 0.8956, 0.95, 0.5246], ["Ta", 0.9071, 0.5296, 0.7807], ["O", 0.6949, 0.6406, 0.887], ["Ta", 0.7643, 0.9526, 0.5693], ["O", 0.7815, 0.5876, 0.8164], ["O", 0.6649, 0.6159, 0.9937], ["O", 0.5195, 0.7813, 0.8683], ["O", 0.353, 0.3935, 0.98], ["Ta", 0.4314, 0.8311, 0.9231], ["Ta", 0.2167, 0.0908, 0.5729], ["O", 0.0156, 0.5301, 0.8283], ["O", 0.6185, 0.101, 0.7793], ["O", 0.5468, 0.7396, 0.9512], ["O", 0.1507, 0.0337, 0.8804], ["O", 0.5293, 0.6523, 0.8111], ["O", 0.5851, 0.6154, 0.6615], ["O", 0.7547, 0.637, 0.4515], ["O", 0.5324, 0.0481, 0.6693], ["O", 0.4016, 0.7665, 0.7716], ["O", 0.7801, 0.7464, 0.6827], ["O", 0.3437, 0.666, 0.9204], ["Ta", 0.061, 0.1228, 0.9202], ["O", 0.7449, 0.8294, 0.931], ["Ta", 0.1036, 0.6381, 0.6247], ["O", 0.7791, 0.3736, 0.4596], ["O", 0.9726, 0.2445, 0.7314], ["O", 0.9037, 0.9043, 0.9853], ["Ta", 0.6332, 0.6564, 0.5579], ["O", 0.3183, 0.8561, 0.8782], ["Ta", 0.0886, 0.5827, 0.4926], ["O", 0.6908, 0.1376, 0.4504], ["O", 0.4738, 0.6156, 0.5478], ["O", 0.5265, 0.444, 0.7552], ["O", 0.2296, 0.6765, 0.6552], ["O", 0.4716, 0.221, 0.7269], ["Ta", 0.4816, 0.9503, 0.6273], ["O", 0.0315, 0.2764, 0.8164], ["O", 0.0657, 0.485, 0.7595], ["O", 0.9218, 0.8355, 0.4209], ["O", 0.2022, 0.884, 0.7304], ["O", 0.4932, 0.1787, 0.8757], ["Ta", 0.4361, 0.6716, 0.6506], ["O", 0.7774, 0.4579, 0.6823], ["O", 0.72, 0.8898, 0.4626], ["Ta", 0.8297, 0.3131, 0.7077], ["Ta", 0.0803, 0.8714, 0.7735], ["Ta", 0.1497, 0.8839, 0.8615], ["O", 0.3603, 0.8554, 0.4349], ["O", 0.6719, 0.0479, 0.8653], ["Ta", 0.6836, 0.7057, 0.8369], ["O", 0.1469, 0.4238, 0.497], ["O", 0.8579, 0.0623, 0.6007], ["Ta", 0.9658, 0.1232, 0.6377], ["Ta", 0.583, 0.1343, 0.9199], ["O", 0.2809, 0.6595, 0.832], ["Ta", 0.3926, 0.7844, 0.8297], ["Ta", 0.405, 0.3206, 0.7626], ["O", 0.6315, 0.6757, 0.7379], ["O", 0.117, 0.2127, 0.5453], ["O", 0.881, 0.83, 0.5835], ["O", 0.3907, 0.5539, 0.6156], ["Ta", 0.0115, 0.8498, 0.548], ["O", 0.1401, 0.963, 0.5507], ["Ta", 0.185, 0.5527, 0.7939], ["O", 0.829, 0.4015, 0.7575], ["Ta", 0.7754, 0.8024, 0.7391], ["Ta", 0.5399, 0.0942, 0.8281], ["Ta", 0.0866, 0.2152, 0.7694], ["O", 0.8517, 0.3842, 0.9872], ["Ta", 0.0759, 0.39, 0.8602], ["O", 0.6745, 0.8087, 0.5471], ["O", 0.7127, 0.2513, 0.9112], ["O", 0.2273, 0.2115, 0.4639], ["O", 0.1493, 0.6396, 0.4391], ["O", 0.9306, 0.8701, 0.7487], ["O", 0.7299, 0.4855, 0.9352], ["O", 0.213, 0.421, 0.8284], ["O", 0.9292, 0.0623, 0.4583], ["O", 0.1461, 0.4967, 0.8981], ["O", 0.1722, 0.5248, 0.593], ["O", 0.1129, 0.7081, 0.7771], ["O", 0.8839, 0.6635, 0.9566], ["Ta", 0.7808, 0.029, 0.4794], ["O", 0.328, 0.1615, 0.5397], ["O", 0.7823, 0.8347, 0.8577], ["O", 0.403, 0.6678, 0.7094], ["O", 0.0968, 0.7612, 0.59], ["O", 0.6902, 0.9443, 0.7229], ["O", 0.1082, 0.7685, 0.9014], ["O", 0.2331, 0.621, 0.524], ["O", 0.92, 0.3936, 0.8871], ["O", 0.9524, 0.2286, 0.9492], ["O", 0.3208, 0.5085, 0.7655], ["O", 0.49, 0.7807, 0.6103], ["O", 0.4572, 0.9602, 0.8222], ["O", 0.4036, 0.8516, 0.6697], ["O", 0.1161, 0.2562, 0.893], ["Ta", 0.2281, 0.2825, 0.5122], ["O", 0.4431, 0.9814, 0.7362], ["O", 0.5086, 0.9775, 0.9211], ["Ta", 0.8238, 0.3549, 0.9293], ["O", 0.3814, 0.3827, 0.4352], ["O", 0.9709, 0.5218, 0.4517], ["O", 0.9316, 0.0218, 0.9016], ["O", 0.8722, 0.6504, 0.7476], ["O", 0.33, 0.8813, 0.9629], ["O", 0.9438, 0.6044, 0.6439], ["Ta", 0.7259, 0.6621, 0.9413], ["Ta", 0.1876, 0.6349, 0.9231], ["Ta", 0.324, 0.5419, 0.5615], ["O", 0.7219, 0.6144, 0.6026], ["O", 0.6252, 0.9725, 0.6016], ["O", 0.1617, 0.6006, 0.9751], ["O", 0.7053, 0.5559, 0.5235], ["O", 0.9461, 0.5442, 0.5202], ["O", 0.2373, 0.8822, 0.8126], ["Ta", 0.7818, 0.9509, 0.8962], ["O", 0.239, 0.2714, 0.7568], ["O", 0.905, 0.2666, 0.6594], ["O", 0.9704, 0.0224, 0.6755], ["Ta", 0.8192, 0.5183, 0.4805], ["Ta", 0.4974, 0.609, 0.7557], ["O", 0.7206, 0.0452, 0.9447], ["O", 0.7157, 0.807, 0.7897], ["O", 0.0922, 0.0547, 0.7745]]}, "definitions": "The barrier for holes is the channel's valence edge less the insulator's, and that for electrons is the insulator's conduction edge less the channel's. By our own rule, the glass's valence edge passes over one filled level for every 20 anions, which in oxides usually puts it 0.2 to 0.7 eV under the highest, and with nitrogen can put it further. Its conduction edge passes over up to as many empty levels that are spread over fewer than ten atoms.", "run_times": ["r²SCAN and HSE06 on the channel's crystal in our DFT code (8 atoms): 46 s on 16 vCPUs (Intel Xeon).", "melt, quench and vibrations of the glass with PET-MAD, 6 runs (98 atoms): 900 to 1,981 s each on 4 vCPUs (AMD EPYC, Intel Xeon).", "r²SCAN relaxation of the glass in our DFT code, 6 runs (98 atoms): 135 to 507 s each on 16 vCPUs (AMD EPYC, Intel Xeon).", "levels of the glass in our DFT code, once with HSE06 and twice with dielectric-dependent PBE0, 6 runs (98 atoms): 205 to 414 s each on 16 vCPUs (AMD EPYC).", "melt and quench of the insulator on the channel with PET-MAD, 10 runs (226 atoms): 591 to 1,848 s each on 16 vCPUs (AMD EPYC, Intel Xeon).", "r²SCAN relaxation of the stack in our DFT code, 10 runs (226 atoms): 220 to 1,023 s each on 16 vCPUs (AMD EPYC, Intel Xeon)."]}